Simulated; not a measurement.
{"formula": "Tl2NpF6", "space_group": "Cmcm", "property": "orbital make-up of the electronic states", "method": {"name": "r²SCAN+U (U = 1 eV on Np), with Löwdin's projections of the states", "program": "dft", "known_error": "We haven't tested it with a U on an f shell, and without a U another choice of orbitals often changes a share by 10 to 60% of itself, and typically moves a centre by 0.1 eV, or by 0.3 for an early metal's d and 0.7 for a metal's p."}, "notes": ["The DFT code projects the states on free atoms' orbitals, made orthogonal by Löwdin's method, and our own script averages over energy, so counts and shares are approximate.", "A shell's centre is the mean energy of the middle 80% of its filled states, over all its element's atoms, and its marks are the means around their 10% and 90% points. Its count includes its share of the bonds, so a formally empty shell has one too.", "What a shell has below the lowest energy that is counted, as in the 2s bands of N, O and F, is left out, so its count can be short.", "Energies are from the valence-band top, and states are counted down to −12 eV, or −17 for Tl 6s. A shell may have gaps between its marks, so its centre is a mean and needn't be a level. Weight in a distant band can pull a mark far out, and the centre too.", "The U lowers the filled states of the shell that it acts on and raises the empty ones, so these figures depend on its size.", "In reality the 5f states of Np are much changed by spin–orbit coupling and by correlation, which are left out, so their figures are only a rough guide.", "The shares of the highest filled and the lowest empty state are means over any states that are degenerate with them. Those within 0.3 eV can differ, since a flatter band nearby can outweigh that state.", "The rest of the states lies in shells that aren't named, such as most elements' outer s, or in no orbital, as between the atoms. Most metals' empty p shells aren't projected on, so their neighbours' counts and shares take in part of that weight.", "The d shell of Np is wide enough to take in part of the neighbours' states, so its weight in the filled states can be too high.", "These states are calculated without spin–orbit coupling, which would split Tl 6p.", "The remaining notes are on the crystal's structure and ground state.", "The ground state's moments on neptunium are the spins alone, without the orbital moments that spin–orbit coupling brings. The real moments on neptunium, and their order, may be quite different, or they may vanish.", "With spin–orbit coupling a gap in r²SCAN+U is usually too narrow, so it needn't be nearer the real one than the gap without.", "r²SCAN+U can choose the wrong magnetic order, or give one to a crystal that really has none."], "caution": "The crystal's structure or ground state is in some doubt; see the notes after the results.", "structure": {"cell": {"a": 6.996, "b": 11.983, "c": 7.488}, "sites": [["Tl", "8f", 0, 0.1542, 0.0033], ["Np", "4c", 0, 0.447, 0.25], ["F", "8f", 0, 0.3974, 0.5415], ["F", "8g", 0.1932, 0.2991, 0.25], ["F", "8g", 0.2087, 0.02, 0.25]], "relaxed_in": "r²SCAN+U (U = 1 eV on Np)", "starting_structure": "a calculated one from the Materials Project"}, "values": {"filled_shells": {"Tl 6s": {"electrons_per_atom": 1.8, "centre_eV": -2.63, "lower_mark_eV": -5.3, "upper_mark_eV": -1.2}, "Tl 6p": {"electrons_per_atom": 0.4, "centre_eV": -3.9, "lower_mark_eV": -5.2, "upper_mark_eV": -2.1}, "Np 6d": {"electrons_per_atom": 1.2, "centre_eV": -4.67, "lower_mark_eV": -5.4, "upper_mark_eV": -3.4}, "Np 5f": {"electrons_per_atom": 3.6, "centre_eV": -0.94, "lower_mark_eV": -3.9, "upper_mark_eV": -0.1}, "F 2p": {"electrons_per_atom": 5.5, "centre_eV": -3.52, "lower_mark_eV": -4.9, "upper_mark_eV": -2.3}}, "shares_within_0.3_eV_of_the_valence_band_top_percent": {"Np 5f": 80, "F 2p": 17, "Tl 6s": 2, "Tl 6p": 1, "Np 6d": 1, "the rest": 1}, "shares_within_0.3_eV_of_the_conduction_band_bottom_percent": {"Np 5f": 90, "F 2p": 7, "Np 6d": 1, "Tl 6p": 1, "the rest": 1}, "shares_of_the_highest_filled_state_percent": {"Np 5f": 79, "F 2p": 19, "the rest": 1}, "shares_of_the_lowest_empty_state_percent": {"Np 5f": 93, "F 2p": 5, "Np 6d": 1, "the rest": 1}, "other_spins_edge_below_the_valence_band_top_eV": 0.96, "other_spins_edge_above_the_conduction_band_bottom_eV": 0.61, "top_and_bottom_have_opposite_spins": false}, "ground_state": {"method": "r²SCAN+U", "program": "dft", "energy_above_hull_meV_per_atom": 0, "magnetic_order": "ferromagnetic", "kind_of_order_is_decided_in_this_method": false}, "notes_on_the_results": {"notes": ["The remaining notes are on the crystal's structure and ground state.", "The magnetic order is undecided, since the lowest states are too close to rank with confidence.", "The electrons with a U may settle in several states, and this is the lowest that a search found in this cell."]}, "run_times": {"this_property": ["r²SCAN+U single point with density of states (18 atoms, 4×4×4 k-mesh, 648-point k-mesh for the density of states, spin-polarised): 1.9 min on 16 vCPUs (Intel Xeon)."]}}